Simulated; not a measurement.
{"formula": "LiYbFeF6", "space_group": "P-1", "property": "magnetic ground state among collinear orders", "method": {"name": "r²SCAN+U (U = 2.5 eV on Fe)", "program": "dft", "known_error": "On oxides and halides with a U in our tests, it told rightly whether a magnet has a net moment or is an antiferromagnet in 158 of 184, missed measured ordered moments by 0.3 μB on average, and gave an order to 10 of 11 that really have none. Its competing phases and elements may have used any of our builds. Put on one zero, their energies agreed within 0.13 meV per atom in nine of ten, but about one magnetic run in fifty ended in another state."}, "notes": ["The moments are spins alone, and a site's is that within a sphere whose radius is about 0.4 of its atom's shortest bond.", "A label such as Yb2 counts that element's sites, in the structure's order.", "The crystal's structure is within 0.1 Å of space group P-31c.", "r²SCAN binds trivalent Yb too weakly, by about 0.6 eV for each Yb atom beyond its usual error, and divalent YbCl₂ by 0.4, in our tests against measurement. It also puts Yb's filled 4f levels too high, which narrows the gap of a compound of divalent Yb or closes it.", "Beside the open 4f shell of trivalent Ce, Eu or Yb, the gap in r²SCAN+U usually opens at the 4f levels, and was 4 to 8 times too narrow in our tests on five oxides.", "With a U, an order of the d orbitals can distort a crystal far more than it really does."], "caution": "Some of these results are doubtful; see the notes after them.", "values": {"magnetic_order": "antiferromagnetic", "kind_of_order_is_decided_in_this_method": false, "net_moment_μB_per_formula_unit": 0.0, "site_moments_μB": {"Yb2": [0.75, -0.75], "Yb1": [0.75, -0.75], "Fe": [3.64, -3.64], "F5": [0.05, -0.05], "F1": [0.04, -0.04], "F6": [0.03, -0.03], "F3": [0.04, -0.04], "F2": [0.04, -0.04], "F4": [0.04, -0.04]}, "list_of_orders": [{"order": "parallel spins", "energy_meV_per_magnetic_atom": 0}, {"order": "the ground state's order (spins opposed in all of the Fe–Fe pairs at 5.12 Å, none at 5.14 Å, half at 5.68 Å, all at 5.70 Å and none of the Yb–Yb pairs at 4.85 Å)", "energy_meV_per_magnetic_atom": 2.1}, {"order": "spins opposed in half of the Fe–Fe pairs at 5.12 Å, all at 5.14 Å, 3/4 at 5.68 Å, none at 5.70 Å and half of the Yb–Yb pairs at 4.85 Å", "energy_meV_per_magnetic_atom": 4.9}]}, "structure": {"cell": {"a": 5.11, "b": 5.141, "c": 9.705, "alpha": 89.83, "beta": 89.95, "gamma": 60.33}, "sites": [["Li", "2i", 0.3353, 0.3293, 0.2502], ["Yb", "1a", 0, 0, 0], ["Yb", "1b", 0, 0, 0.5], ["Fe", "2i", 0.3344, 0.3324, 0.7504], ["F", "2i", 0.0023, 0.3422, 0.3665], ["F", "2i", 0.0035, 0.345, 0.8654], ["F", "2i", 0.3397, 0.0074, 0.134], ["F", "2i", 0.3437, 0.6584, 0.8664], ["F", "2i", 0.3455, 0.6584, 0.3647], ["F", "2i", 0.348, 0.9945, 0.6338]], "relaxed_in": "r²SCAN+U (U = 2.5 eV on Fe)", "starting_structure": "a guess, made by putting other elements into another crystal's structure, and relaxing or resizing it with learned potentials"}, "ground_state": {"method": "r²SCAN+U", "program": "dft", "energy_above_hull_meV_per_atom": 37}, "notes_on_the_results": {"notes": ["By their coarse meshes of k-points, the list's energies can be several meV off.", "The crystal's relaxation began in space group P-31c with 18 atoms in the primitive cell, and didn't keep that symmetry.", "One structure of this formula that might lie lower, LiYbFeF₆ (structure by analogy, a second form in space group P-31c, with 18 atoms in its primitive cell), went uncalculated, so the energy above the hull may be too low.", "The magnetic order is undecided, since the lowest states are too close to rank with confidence. One of them has a net moment of 5.0 μB per formula unit, and the values are for another. Fe spins are opposed in all of the Fe–Fe pairs at 5.11 Å and in half at 5.15 Å. Yb spins are parallel out to 4.85 Å, and opposed in all of the Yb1–Yb1 pairs at 5.11 Å and in all of the Yb2–Yb2 pairs at 5.11 Å. The spins form (110) layers 1.5 Å apart, three up and three down.", "This is the lowest state found from 12 collinear starts. The list's distances and energies, per Yb or Fe atom, are from rougher runs with fewer k-points, on the structure relaxed from parallel spins. With the two compared states relaxed and with the full k-points, this state lies 0.5 meV per Yb or Fe atom below parallel spins. The list leaves out further states, from +5.5 up.", "The electrons with a U may settle in several states, and this is the lowest that a search found in this cell. The orbitals with a U have less symmetry than the starting structure, and the atoms were free to follow. A run that starts from free atoms' orbitals, with high parallel spins, ends instead in an insulator. That lies 4 meV per atom above the lowest state that a search of the orbitals finds, with both on a starting guess that a learned potential had relaxed and DFT hadn't.", "A further run with spin–orbit coupling didn't finish."]}}